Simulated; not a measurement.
{"series": "K through openings in monolayer GaS", "what_changes": "the opening", "about": "These values are gathered from the members' own records, and the series may have further members that aren't given here. A pair of members is compared in the methods that have both. The methods disagree on it if two put it in opposite orders, each by more than any stated margin, and it's otherwise too close to tell if one is within that margin. Signs are counted likewise. A percentage is null where the mean size is within the margin. Agreement between methods doesn't show that they're right.", "quantities": [{"quantity": "the barrier for one neutral atom to pass through, from where it lands on the upper face (0 where it falls into the opening; a low one can hide a deep trap, as it leaves out the energy to get away), in eV", "methods_and_checks": ["Plane-wave PAW DFT in our DFT code, on a neutral, free-standing sheet. r²SCAN+rVV10 (in TaS₂ and NbS₂, rev-vdW-DF2) relaxed the minima and paths, which the learned potential PET-MAD-S 1.6 proposed, and the other functionals are single points at its structures. The barriers are unchecked, as we found no measured one for a metal's passage through a known opening. Against related measurements, mostly on supported sheets or bulk crystals, r²SCAN+rVV10 missed two of our marks. Taking a top under the free atom's energy plus 0.3 eV as passable, it gave 4 of 5 reported outcomes (3 of them inferred with DFT's help), but not the only one that was blocked, Au at bilayer silica. For K on graphene it gave a binding 46% (0.46 eV) stronger, and a height just over 7% lower, than those on graphite, against marks of 25% and 7%. It met our marks on 6 bond lengths in graphene's holes (1.2% off on average; 4 are EXAFS fits of N-doped carbon powders) and on adatoms' sites and magnetism (5 of 6 right, but not Co's site). The search can miss a lower path or minimum. A second one, with other random starts and twice the effort, moved 5 of 58 random cases' barriers by over 0.1 eV: one down by 0.4 eV (53%), and four up by 8 to 14%. Another learned potential led DFT to a barrier over 0.1 eV lower in 2 of 27 (by 4 to 5%), and to such a deeper minimum in 1 of 28 (by 7% of its binding). Cells about twice as large moved 10 barriers by 0.05 eV on average (1.5% of their mean, but 45% of the smallest), and their binding energies by up to 7%, though the cases that depend most on the k-mesh weren't among them. In 4 cases VASP, on the same structures, differed by up to 0.02 eV in the barrier (at most 8%) and up to 0.13 eV in the binding energy (29% of that one)."], "members": [{"member": "no defect", "r²SCAN+rVV10": 4.12, "HSE06+rVV10": 4.04, "rev-vdW-DF2": 3.94, "RPBE": 4.43}, {"member": "one S vacancy in the upper face", "note": "The finer k-mesh moved r²SCAN+rVV10's barrier from 3.49 to 3.82 eV, so it probably depends on the cell's size too.", "r²SCAN+rVV10": 3.82, "HSE06+rVV10": 3.64, "rev-vdW-DF2": 3.21, "RPBE": 3.26}], "agreement": {"margin": 0.1, "all methods": {"on_each_member's_sign": {"agree": 2, "disagree": 0}, "on_each_pair's_order": {"agree": 1, "disagree": 0}}, "HSE06+rVV10 against r²SCAN+rVV10": {"on_each_member's_sign": {"agree": 2, "disagree": 0}, "on_each_pair's_order": {"agree": 1, "disagree": 0}, "mean_difference": -0.13, "mean_absolute_difference_as_percent_of_the_mean_size": 3.3, "mean_absolute_difference_in_changes_between_members_as_percent_of_their_mean_size": 33.3}, "rev-vdW-DF2 against r²SCAN+rVV10": {"on_each_member's_sign": {"agree": 2, "disagree": 0}, "on_each_pair's_order": {"agree": 1, "disagree": 0}, "mean_difference": -0.395, "mean_absolute_difference_as_percent_of_the_mean_size": 9.9, "mean_absolute_difference_in_changes_between_members_as_percent_of_their_mean_size": 143.3}, "RPBE against r²SCAN+rVV10": {"on_each_member's_sign": {"agree": 2, "disagree": 0}, "on_each_pair's_order": {"agree": 1, "disagree": 0}, "mean_difference": -0.125, "mean_absolute_difference_as_percent_of_the_mean_size": 11.0, "mean_absolute_difference_in_changes_between_members_as_percent_of_their_mean_size": 290.0}}}, {"quantity": "the atom's binding energy in the deepest minimum that was found at the opening with the sheet's atoms in their places, from the free atom (positive where it binds), in eV", "methods_and_checks": ["Plane-wave PAW DFT in our DFT code, on a neutral, free-standing sheet. r²SCAN+rVV10 (in TaS₂ and NbS₂, rev-vdW-DF2) relaxed the minima and paths, which the learned potential PET-MAD-S 1.6 proposed, and the other functionals are single points at its structures. The barriers are unchecked, as we found no measured one for a metal's passage through a known opening. Against related measurements, mostly on supported sheets or bulk crystals, r²SCAN+rVV10 missed two of our marks. Taking a top under the free atom's energy plus 0.3 eV as passable, it gave 4 of 5 reported outcomes (3 of them inferred with DFT's help), but not the only one that was blocked, Au at bilayer silica. For K on graphene it gave a binding 46% (0.46 eV) stronger, and a height just over 7% lower, than those on graphite, against marks of 25% and 7%. It met our marks on 6 bond lengths in graphene's holes (1.2% off on average; 4 are EXAFS fits of N-doped carbon powders) and on adatoms' sites and magnetism (5 of 6 right, but not Co's site). The search can miss a lower path or minimum. A second one, with other random starts and twice the effort, moved 5 of 58 random cases' barriers by over 0.1 eV: one down by 0.4 eV (53%), and four up by 8 to 14%. Another learned potential led DFT to a barrier over 0.1 eV lower in 2 of 27 (by 4 to 5%), and to such a deeper minimum in 1 of 28 (by 7% of its binding). Cells about twice as large moved 10 barriers by 0.05 eV on average (1.5% of their mean, but 45% of the smallest), and their binding energies by up to 7%, though the cases that depend most on the k-mesh weren't among them. In 4 cases VASP, on the same structures, differed by up to 0.02 eV in the barrier (at most 8%) and up to 0.13 eV in the binding energy (29% of that one)."], "members": [{"member": "no defect", "r²SCAN+rVV10": 1.27, "HSE06+rVV10": 1.22, "rev-vdW-DF2": 1.15, "RPBE": 0.8}, {"member": "one S vacancy in the upper face", "note": "The finer k-mesh moved r²SCAN+rVV10's barrier from 3.49 to 3.82 eV, so it probably depends on the cell's size too.", "r²SCAN+rVV10": 2.34, "HSE06+rVV10": 2.22, "rev-vdW-DF2": 2.1, "RPBE": 1.76}], "agreement": {"margin": 0.1, "all methods": {"on_each_member's_sign": {"agree": 2, "disagree": 0}, "on_each_pair's_order": {"agree": 1, "disagree": 0}}, "HSE06+rVV10 against r²SCAN+rVV10": {"on_each_member's_sign": {"agree": 2, "disagree": 0}, "on_each_pair's_order": {"agree": 1, "disagree": 0}, "mean_difference": -0.085, "mean_absolute_difference_as_percent_of_the_mean_size": 4.7, "mean_absolute_difference_in_changes_between_members_as_percent_of_their_mean_size": 6.5}, "rev-vdW-DF2 against r²SCAN+rVV10": {"on_each_member's_sign": {"agree": 2, "disagree": 0}, "on_each_pair's_order": {"agree": 1, "disagree": 0}, "mean_difference": -0.18, "mean_absolute_difference_as_percent_of_the_mean_size": 10.0, "mean_absolute_difference_in_changes_between_members_as_percent_of_their_mean_size": 11.2}, "RPBE against r²SCAN+rVV10": {"on_each_member's_sign": {"agree": 2, "disagree": 0}, "on_each_pair's_order": {"agree": 1, "disagree": 0}, "mean_difference": -0.525, "mean_absolute_difference_as_percent_of_the_mean_size": 29.1, "mean_absolute_difference_in_changes_between_members_as_percent_of_their_mean_size": 10.3}}}]}